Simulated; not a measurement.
{"formula": "NaCu4(AsO4)3", "space_group": "C2/c", "property": "orbital make-up of the electronic states", "method": {"name": "r²SCAN+U (U = 3 eV on Cu), with Löwdin's projections of the states", "program": "our DFT code", "known_error": "In our tests on eleven compounds of Cr to Ni, VASP's U, which acts on other orbitals than our DFT code's, gave the d states 1 to 9 points more of the valence edge, in one made the lowest empty state another band's, and moved the d states' centre up by up to 0.4 eV and the anion's p down by up to 0.6 in the five where those were compared, while another choice of orbitals often changes a share by 10 to 60% of itself."}, "notes": ["Our DFT code projects the states on free atoms' orbitals, made orthogonal by Löwdin's method, and our own script averages over energy, so counts and shares are approximate.", "A shell's centre is the mean energy of the middle 80% of its filled states, over all its element's atoms, and its marks are the means around their 10% and 90% points. Its count includes its share of the bonds, so a formally empty shell has one too.", "What a shell has below the lowest energy that is counted, as in the 2s bands of N, O and F, is left out, so its count can be short.", "Energies are from the valence-band top, and states are counted down to −12 eV, or −17 for As 4s. A shell may have gaps between its marks, so its centre is a mean and needn't be a level. Weight in a distant band can pull a mark far out, and the centre too.", "The U lowers the filled states of the shell that it acts on and raises the empty ones, so these figures depend on its size.", "The shares of the highest filled and the lowest empty state are means over any states that are degenerate with them. Those within 0.3 eV can differ, since a flatter band nearby can outweigh that state.", "The rest of the states lies in shells that aren't named, such as most elements' outer s, or in no orbital, as between the atoms. Most metals' empty p shells aren't projected on, so their neighbours' counts and shares take in part of that weight.", "The remaining notes are on the crystal's structure and ground state.", "In our tests on ten oxides and oxychlorides of divalent Cu, the gap in r²SCAN with a U missed measured ones by 0.4 eV on average, and was from 1.0 too narrow to 0.4 too wide.", "r²SCAN+U can choose the wrong magnetic order, or give one to a crystal that really has none."], "caution": "The crystal's structure or ground state is in some doubt; see the notes after the results.", "structure": {"cell": {"a": 12.039, "b": 12.409, "c": 7.327, "beta": 118.19}, "sites": [["Na", "4e", 0, 0.0062, 0.25], ["Cu", "4e", 0, 0.495, 0.25], ["Cu", "4e", 0, 0.7341, 0.25], ["Cu", "8f", 0.2195, 0.1565, 0.6399], ["As", "4e", 0, 0.2757, 0.25], ["As", "8f", 0.2262, 0.1179, 0.1194], ["O", "8f", 0.0428, 0.2005, 0.4628], ["O", "8f", 0.1034, 0.3762, 0.2579], ["O", "8f", 0.1186, 0.3894, 0.8286], ["O", "8f", 0.143, 0.1666, 0.8759], ["O", "8f", 0.1653, 0.0044, 0.6165], ["O", "8f", 0.2227, 0.1931, 0.3075]], "relaxed_in": "r²SCAN+U (U = 3 eV on Cu)", "starting_structure": "a measured one from the Crystallography Open Database"}, "values": {"filled_shells": {"Cu 3d": {"electrons_per_atom": 9.2, "centre_eV": -3.14, "lower_mark_eV": -5.3, "upper_mark_eV": -1.1}, "As 4s": {"electrons_per_atom": 0.5, "centre_eV": -8.91, "lower_mark_eV": -9.4, "upper_mark_eV": -6.0}, "As 4p": {"electrons_per_atom": 1.2, "centre_eV": -5.0, "lower_mark_eV": -6.6, "upper_mark_eV": -2.2}, "O 2p": {"electrons_per_atom": 5.1, "centre_eV": -2.87, "lower_mark_eV": -6.5, "upper_mark_eV": -0.6}}, "shares_within_0.3_eV_of_the_valence_band_top_percent": {"O 2p": 69, "Cu 3d": 28, "As 4p": 1, "the rest": 3}, "shares_within_0.3_eV_of_the_conduction_band_bottom_percent": {"Cu 3d": 67, "O 2p": 25, "As 4p": 2, "As 4s": 1, "the rest": 6}, "shares_of_the_highest_filled_state_percent": {"O 2p": 61, "Cu 3d": 35, "As 4p": 1, "the rest": 3}, "shares_of_the_lowest_empty_state_percent": {"Cu 3d": 70, "O 2p": 21, "As 4p": 2, "As 4s": 1, "the rest": 6}}, "ground_state": {"method": "r²SCAN+U", "program": "our DFT code", "energy_above_hull_meV_per_atom": 0, "magnetic_order": "antiferromagnetic"}, "notes_on_the_results": {"notes": ["The remaining notes are on the crystal's structure and ground state.", "The electrons with a U may settle in several states, and this is the lowest that a search found in this cell."]}, "run_times": {"this_property": ["Our DFT code, r²SCAN+U single point with density of states (80 atoms, 36 k-points, 240-point k-mesh for the density of states, spin-polarised): 23 min on 16 vCPUs (AMD EPYC)."]}}